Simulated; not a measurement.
{"material": "Cu₃Au(111) on YVO₄(110) (zircon structure)", "family": "metal films on oxides and halides", "design": {"metal": "Cu3Au(111)", "substrate": "YVO4(110)"}, "interface": "Cu₃Au(111) on YVO₄(110) (zircon structure)", "metal_structure": "L1₂", "model": "A clean film on a clean face, at 0 K. It is strained to a common cell with at least six of its atoms to a layer, and never to a smaller one or a multiple of that, even where the two lattices match, so it usually meets the face at many different sites. The work of adhesion is the work to part them, or twice the metal's surface energy if that is less. The contact angle follows from it by the Young–Dupré equation.", "method": "r²SCAN+rVV10 with PAW at 450 eV, in the DFT code. The learned potential PET-MAD searched for the face's reconstruction and the film's placing, and DFT relaxed the lowest that it found, with the ceramic's lower half held and the film's outer layers rigid. There is no dipole correction. Each material's crystal and surface energy, and an insulator's band edges, were calculated once beforehand, and aren't among this design's timed runs.", "check_against_measurements": {"summary": "The work of adhesion was compared with published wetting, mostly read at second hand (Harding 1970, Ogino 1973, Li 1992, Gladkikh 2015, and others). Nearly all is of liquid drops, whose works were divided by 0.78, the median ratio of the liquids' measured tensions to the calculated surface energies. On 46 pairs, changes were 0.73 J/m² off, against 0.84 for predicting none, but changes of substrate alone were no better than predicting none, and Fe, Co and Ni on silica came out about 1 J/m² too low. So the least change is supported only for a change of metal. A single contact angle, fitted to all pairs, does better, at 0.60. Pairs that reacted in the laboratory were left out, though some are allowed here, such as Ti on MgO. The angle was not scored, and the height and the barrier are unchecked. Three pairs that were found later, on Y₂O₃ and BaTiO₃, were missed by 0.4 to 0.6 J/m², and leave those figures nearly as they are. Only 16 of the listed crystals were compared, so the rest are unchecked, as are films of Sb, Bi and compounds.", "properties": {"work of adhesion": {"bar": "missed, with an error in a change of 0.73 J/m² where at most 0.45 was allowed, and 73% of signs right where 80% were needed", "least_change_taken_as_resolved": "0.8 J/m²"}}, "failed": {"a work of adhesion's change between two substrates": "an error in a change of 0.68 J/m², against a bar of 0.45 and 0.60 for predicting no change"}}, "warnings": ["A barrier below about 1 eV may be no barrier at all, since r²SCAN's Fermi level stops near its own conduction edge, which lies up to 0.8 eV below HSE06's.", "There is no Hubbard U, and no spin unless the metal is a magnet, so electrons that pass to the oxide's cations are poorly described.", "The film is perfectly ordered, and none of its elements is let gather at a face. Its contact angle is only formal."], "work_of_adhesion_J_per_m2": 0.61, "work_to_part_J_per_m2": 0.61, "work_to_part_before_sides_relax_J_per_m2": 0.79, "work_to_part_by_PET_MAD_J_per_m2": 0.44, "given_back_as_sides_relax_J_per_m2": {"film": 0.07, "ceramic": 0.11}, "contact_angle_degrees": 129, "metal_surface_energy_J_per_m2": 1.63, "ceramic_surface_energy_mean_of_both_faces_J_per_m2": 1.07, "first_layer_above_highest_ceramic_atom_angstrom": 2.06, "first_layer_to_nearest_ceramic_atom": {"Au–O": {"least_angstrom": 2.71, "mean_angstrom": 3.02, "film_atoms": 4, "film_atoms_near_the_least": 3, "near_means_within_angstrom": 0.35}, "Au–Y": {"least_angstrom": 3.08, "mean_angstrom": 3.96, "film_atoms": 4, "film_atoms_near_the_least": 1, "near_means_within_angstrom": 0.35}, "Au–V": {"least_angstrom": 3.23, "mean_angstrom": 3.92, "film_atoms": 4, "film_atoms_near_the_least": 1, "near_means_within_angstrom": 0.35}, "Cu–O": {"least_angstrom": 2.06, "mean_angstrom": 2.67, "film_atoms": 12, "film_atoms_near_the_least": 5, "near_means_within_angstrom": 0.35}, "Cu–Y": {"least_angstrom": 3.39, "mean_angstrom": 3.79, "film_atoms": 12, "film_atoms_near_the_least": 5, "near_means_within_angstrom": 0.35}, "Cu–V": {"least_angstrom": 3.22, "mean_angstrom": 3.74, "film_atoms": 12, "film_atoms_near_the_least": 5, "near_means_within_angstrom": 0.35}}, "in_the_top_angstrom_of_a_cell_of_the_bare_face": "2 O and 1 V", "area_angstrom2": 94.5, "film_principal_strains": [0.0336, -0.044], "angle_as_laid_between_film_shortest_in_plane_bond_and_face_shortest_repeat_degrees": 29.9, "k_mesh": [3, 3, 1], "electron_barrier_with_HSE06_edges_eV": 0.36, "ceramic_HSE06_gap_on_its_mesh_eV": 4.5, "barrier_range_over_the_middle_atoms_eV": 0.26, "barrier_definition": "The bulk's HSE06 conduction edge, lined up on the electrostatic potential at the slab's middle atoms, less the slab's r²SCAN+rVV10 Fermi level. The range is the span of those atoms' line-ups. That span is between single sites of a thin, relaxed slab, and isn't the mean's error. In 173 test designs the innermost atoms alone moved the mean by at most about 0.25 eV.", "bulk_HSE06_and_r2SCAN_edges_seconds_on_16_CPUs": 278, "crystals": ["YVO₄ is indexed in I41/amd, with a = 7.105 Å, c = 6.272 Å, as DFT relaxed it. It started from the Crystallography Open Database's entry 9009764, which PET-MAD relaxed first.", "Cu₃Au is indexed in Pm-3m, with a = 3.716 Å, as DFT relaxed it. It started from the Crystallography Open Database's entry 9013496, which PET-MAD relaxed first."], "structure_relaxed_by_PET_MAD": {"cell_angstrom": [[-8.523, 5.32, 0.0], [-0.72, -10.641, 0.0], [0.0, 0.0, 29.083]], "elements": ["O", "O", "O", "O", "O", "O", "Y", "Y", "Y", "V", "V", "V", "O", "O", "O", "O", "O", "O", "O", "O", "O", "O", "O", "O", "Y", "Y", "Y", "V", "V", "V", "O", "O", "O", "O", "O", "O", "O", "O", "O", "O", "O", "O", "Y", "Y", "Y", "V", "V", "V", "O", "O", "O", "O", "O", "O", "O", "O", "O", "O", "O", "O", "Y", "Y", "Y", "V", "V", "V", "O", "O", "O", "O", "O", "O", "Cu", "Cu", "Cu", "Cu", "Cu", "Cu", "Cu", "Cu", "Cu", "Cu", "Cu", "Cu", "Au", "Au", "Au", "Au", "Cu", "Cu", "Cu", "Cu", "Cu", "Cu", "Cu", "Cu", "Cu", "Cu", "Cu", "Cu", "Au", "Au", "Au", "Au", "Cu", "Cu", "Cu", "Cu", "Cu", "Cu", "Cu", "Cu", "Cu", "Cu", "Cu", "Cu", "Au", "Au", "Au", "Au", "Cu", "Cu", "Cu", "Cu", "Cu", "Cu", "Cu", "Cu", "Cu", "Cu", "Cu", "Cu", "Au", "Au", "Au", "Au"], "positions_angstrom": [[-0.342, -3.868, 5.5], [-2.943, 1.452, 5.5], [-6.264, -3.868, 5.5], [-2.982, -1.449, 5.501], [-6.303, -6.769, 5.501], [-8.904, -1.449, 5.501], [-4.623, -2.659, 6.578], [-7.224, 2.661, 6.578], [-2.022, -7.98, 6.578], [-0.363, -5.318, 6.372], [-2.964, 0.002, 6.372], [-6.285, -5.318, 6.372], [-7.462, 0.364, 7.326], [-1.539, 0.364, 7.326], [-4.86, -4.957, 7.326], [-4.39, -0.36, 7.323], [-7.712, -5.681, 7.323], [-1.789, -5.681, 7.323], [-3.048, -3.08, 8.087], [-5.649, 2.24, 8.087], [-8.97, -3.08, 8.087], [-0.278, -2.238, 8.085], [-3.599, -7.559, 8.085], [-6.2, -2.238, 8.085], [-3.323, -5.32, 8.95], [-5.924, 0.0, 8.95], [-0.002, 0.0, 8.95], [-1.662, -2.66, 9.0], [-4.263, 2.66, 9.0], [-7.584, -2.66, 9.0], [-1.451, -4.076, 9.915], [-4.052, 1.245, 9.915], [-7.373, -4.076, 9.915], [-1.87, -1.245, 9.915], [-5.191, -6.565, 9.915], [-7.792, -1.245, 9.915], [-4.805, -1.252, 10.593], [-7.452, 4.062, 10.578], [-2.218, -6.565, 10.649], [-7.039, 1.234, 10.635], [-1.792, -9.396, 10.635], [-4.394, -4.066, 10.6], [-0.378, -5.318, 11.535], [-2.944, -0.004, 11.503], [-6.294, -5.318, 11.459], [-4.607, -2.658, 11.516], [-7.268, 2.664, 11.517], [-1.995, -7.985, 11.553], [-3.246, -2.211, 12.471], [-5.901, 3.124, 12.441], [-0.627, -7.539, 12.494], [-8.651, 2.235, 12.447], [-3.368, -8.433, 12.477], [-6.003, -3.096, 12.413], [-1.402, -0.405, 13.243], [-4.704, -5.754, 13.069], [-7.366, -0.375, 13.266], [-1.936, -4.903, 13.293], [-4.59, 0.466, 13.07], [-7.841, -4.901, 13.111], [-1.685, -2.658, 13.981], [-4.302, 2.678, 13.874], [-7.52, -2.668, 13.948], [-3.407, -5.316, 14.112], [-5.903, 0.025, 14.093], [0.059, -0.03, 14.094], [-8.286, 3.821, 14.951], [-3.43, -6.756, 15.084], [-5.643, -1.475, 14.83], [-3.692, -3.878, 14.964], [-5.912, 1.514, 15.038], [-0.681, -9.243, 15.056], [-8.391, -1.614, 17.206], [-7.996, 3.689, 16.965], [-4.114, -4.18, 16.972], [-3.732, 0.99, 17.211], [-8.496, -4.164, 17.022], [-8.189, 1.056, 17.169], [-4.243, -6.878, 17.008], [-3.851, -1.506, 17.184], [-6.328, -2.965, 17.182], [-5.873, 2.32, 16.957], [-1.98, -5.58, 17.204], [-1.693, -0.306, 17.193], [-2.178, -8.288, 17.187], [-1.771, -2.927, 17.064], [-6.403, -5.595, 16.981], [-6.093, -0.35, 17.226], [-2.758, -6.869, 19.293], [-2.395, -1.574, 19.311], [-7.023, -4.256, 19.256], [-6.653, 1.141, 19.268], [-2.223, 1.109, 19.326], [-2.586, -4.208, 19.265], [-6.514, 3.721, 19.123], [-6.848, -1.568, 19.343], [-0.622, -8.217, 19.294], [-0.257, -2.862, 19.255], [-4.856, -5.526, 19.166], [-4.547, -0.217, 19.327], [-4.356, 2.488, 19.235], [-4.71, -2.901, 19.252], [-0.067, -0.221, 19.225], [-0.449, -5.526, 19.327], [-1.427, -9.472, 21.438], [-1.067, -4.152, 21.438], [-5.689, -6.812, 21.438], [-5.329, -1.492, 21.438], [-1.247, -6.812, 21.438], [-0.887, -1.492, 21.438], [-5.509, -4.152, 21.438], [-5.149, 1.168, 21.438], [-3.558, -8.142, 21.438], [-3.198, -2.822, 21.438], [-7.82, -5.482, 21.438], [-7.46, -0.162, 21.438], [-7.64, -2.822, 21.438], [-7.28, 2.498, 21.438], [-3.378, -5.482, 21.438], [-3.018, -0.162, 21.438], [-8.29, -1.492, 23.583], [-7.93, 3.829, 23.583], [-4.028, -4.152, 23.583], [-3.668, 1.168, 23.583], [-8.47, -4.152, 23.583], [-8.11, 1.168, 23.583], [-4.208, -6.812, 23.583], [-3.848, -1.492, 23.583], [-6.159, -2.822, 23.583], [-5.799, 2.498, 23.583], [-1.898, -5.482, 23.583], [-1.538, -0.162, 23.583], [-2.078, -8.142, 23.583], [-1.718, -2.822, 23.583], [-6.339, -5.482, 23.583], [-5.979, -0.162, 23.583]]}, "structure_relaxed_by_DFT": {"cell_angstrom": [[-8.523, 5.32, 0.0], [-0.72, -10.641, 0.0], [0.0, 0.0, 29.083]], "elements": ["O", "O", "O", "O", "O", "O", "Y", "Y", "Y", "V", "V", "V", "O", "O", "O", "O", "O", "O", "O", "O", "O", "O", "O", "O", "Y", "Y", "Y", "V", "V", "V", "O", "O", "O", "O", "O", "O", "O", "O", "O", "O", "O", "O", "Y", "Y", "Y", "V", "V", "V", "O", "O", "O", "O", "O", "O", "O", "O", "O", "O", "O", "O", "Y", "Y", "Y", "V", "V", "V", "O", "O", "O", "O", "O", "O", "Cu", "Cu", "Cu", "Cu", "Cu", "Cu", "Cu", "Cu", "Cu", "Cu", "Cu", "Cu", "Au", "Au", "Au", "Au", "Cu", "Cu", "Cu", "Cu", "Cu", "Cu", "Cu", "Cu", "Cu", "Cu", "Cu", "Cu", "Au", "Au", "Au", "Au", "Cu", "Cu", "Cu", "Cu", "Cu", "Cu", "Cu", "Cu", "Cu", "Cu", "Cu", "Cu", "Au", "Au", "Au", "Au", "Cu", "Cu", "Cu", "Cu", "Cu", "Cu", "Cu", "Cu", "Cu", "Cu", "Cu", "Cu", "Au", "Au", "Au", "Au"], "positions_angstrom": [[-0.342, -3.868, 5.5], [-2.943, 1.452, 5.5], [-6.264, -3.868, 5.5], [-2.982, -1.449, 5.501], [-6.303, -6.769, 5.501], [-8.904, -1.449, 5.501], [-4.623, -2.659, 6.578], [-7.224, 2.661, 6.578], [-2.022, -7.98, 6.578], [-0.363, -5.318, 6.372], [-2.964, 0.002, 6.372], [-6.285, -5.318, 6.372], [-7.462, 0.364, 7.326], [-1.539, 0.364, 7.326], [-4.86, -4.957, 7.326], [-4.39, -0.36, 7.323], [-7.712, -5.681, 7.323], [-1.789, -5.681, 7.323], [-3.048, -3.08, 8.087], [-5.649, 2.24, 8.087], [-8.97, -3.08, 8.087], [-0.278, -2.238, 8.085], [-3.599, -7.559, 8.085], [-6.2, -2.238, 8.085], [-3.323, -5.32, 8.95], [-5.924, 0.0, 8.95], [-0.002, 0.0, 8.95], [-1.662, -2.66, 9.0], [-4.263, 2.66, 9.0], [-7.584, -2.66, 9.0], [-1.451, -4.076, 9.915], [-4.052, 1.245, 9.915], [-7.373, -4.076, 9.915], [-1.87, -1.245, 9.915], [-5.191, -6.565, 9.915], [-7.792, -1.245, 9.915], [-4.811, -1.251, 10.562], [-7.452, 4.067, 10.545], [-2.224, -6.564, 10.61], [-7.04, 1.241, 10.594], [-1.794, -9.393, 10.59], [-4.396, -4.06, 10.562], [-0.384, -5.31, 11.546], [-2.939, -0.004, 11.515], [-6.295, -5.315, 11.468], [-4.611, -2.655, 11.497], [-7.266, 2.667, 11.494], [-1.996, -7.984, 11.524], [-3.25, -2.216, 12.452], [-5.9, 3.118, 12.423], [-0.63, -7.547, 12.468], [-8.643, 2.251, 12.432], [-3.359, -8.429, 12.461], [-6.004, -3.092, 12.398], [-1.417, -0.415, 13.201], [-4.71, -5.774, 13.007], [-7.384, -0.375, 13.205], [-1.915, -4.878, 13.235], [-4.593, 0.484, 12.998], [-7.83, -4.89, 13.072], [-1.683, -2.652, 13.996], [-4.294, 2.683, 13.873], [-7.524, -2.661, 13.952], [-3.402, -5.314, 14.034], [-5.91, 0.038, 14.015], [0.056, -0.027, 14.038], [-8.302, 3.849, 14.932], [-3.429, -6.722, 15.035], [-5.651, -1.441, 14.774], [-3.695, -3.916, 14.926], [-5.896, 1.487, 14.992], [-0.676, -9.267, 15.023], [-8.384, -1.624, 17.184], [-7.994, 3.663, 16.959], [-4.104, -4.197, 16.972], [-3.732, 0.981, 17.185], [-8.479, -4.158, 17.02], [-8.184, 1.048, 17.141], [-4.24, -6.895, 16.992], [-3.852, -1.528, 17.155], [-6.317, -2.973, 17.162], [-5.869, 2.315, 16.949], [-1.981, -5.589, 17.204], [-1.699, -0.322, 17.174], [-2.176, -8.303, 17.17], [-1.772, -2.941, 17.056], [-6.402, -5.61, 16.981], [-6.088, -0.358, 17.22], [-2.754, -6.866, 19.26], [-2.387, -1.582, 19.29], [-7.017, -4.258, 19.244], [-6.649, 1.143, 19.243], [-2.22, 1.104, 19.295], [-2.58, -4.202, 19.25], [-6.506, 3.731, 19.139], [-6.848, -1.577, 19.316], [-0.62, -8.216, 19.267], [-0.252, -2.862, 19.231], [-4.853, -5.526, 19.163], [-4.532, -0.22, 19.292], [-4.35, 2.479, 19.201], [-4.708, -2.895, 19.221], [-0.069, -0.218, 19.18], [-0.44, -5.528, 19.292], [-1.425, -9.477, 21.388], [-1.065, -4.156, 21.388], [-5.687, -6.816, 21.388], [-5.327, -1.496, 21.388], [-1.245, -6.816, 21.388], [-0.885, -1.496, 21.388], [-5.507, -4.156, 21.388], [-5.147, 1.164, 21.388], [-3.556, -8.146, 21.388], [-3.196, -2.826, 21.388], [-7.818, -5.486, 21.388], [-7.458, -0.166, 21.388], [-7.638, -2.826, 21.388], [-7.278, 2.494, 21.388], [-3.376, -5.486, 21.388], [-3.016, -0.166, 21.388], [-8.288, -1.496, 23.533], [-7.928, 3.824, 23.533], [-4.026, -4.156, 23.533], [-3.666, 1.164, 23.533], [-8.468, -4.156, 23.533], [-8.108, 1.164, 23.533], [-4.206, -6.816, 23.533], [-3.846, -1.496, 23.533], [-6.157, -2.826, 23.533], [-5.797, 2.494, 23.533], [-1.896, -5.486, 23.533], [-1.536, -0.166, 23.533], [-2.076, -8.146, 23.533], [-1.716, -2.826, 23.533], [-6.337, -5.486, 23.533], [-5.977, -0.166, 23.533]]}, "run_times": ["search of a film's placings with PET-MAD (136 atoms): 119 s on 16 vCPUs (AMD EPYC).", "r²SCAN+rVV10 relaxation of a slab, 5 runs (64 to 136 atoms): 54 to 346 s each on 16 vCPUs (AMD EPYC, Intel Xeon).", "r²SCAN+rVV10 levels of a slab (136 atoms): 146 s on 16 vCPUs (AMD EPYC)."]}